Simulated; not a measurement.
{"property": "core-level binding energies and their shifts (XPS)", "surface": "bare amorphous InGaZnO₄", "species": "AlMe3 (trimethylaluminium), after a reaction on the surface. It is split into C2H6Al (bonded to the surface's O and Zn) and CH3 (bonded to the surface's In). Within the adsorbate 1 Al–C bond opened. Within the slab 1 In–O bond opened.", "structure_from": "r²SCAN+rVV10 in our DFT code relaxed it, after a search with a learned potential. That search was for the whole adsorbate and met this product on the way, so other products may lie lower, and the barrier to it wasn't calculated. In that functional it lies at -3.76 eV from the clean slab and the free adsorbate.", "series": ["Core levels of the products of the adsorption of the methylaluminium chlorides on bare amorphous InGaZnO₄, changing the number of Cl", "Core levels of the products of the adsorption of compounds of Al on bare amorphous InGaZnO₄, changing the ligands"], "slab": "The slab was cut from a glass that the learned potential PET-MAD-S 1.6 quenched from the melt, and that r²SCAN+rVV10 relaxed to zero stress. Its lower part is held, and carries three split water molecules. That potential placed the water, and annealed the slab, and r²SCAN+rVV10 then chose among several forms. Here its cell has 51 O, 12 Zn, 12 In, 12 Ga, 15 H, Al and 3 C in all, on 1.16 nm², which makes 0.86 of the added species per nm². This is one patch of 1.2 nm² of one glass, whose sites differ from each other and from other patches'.", "definition": "A binding energy is the energy that takes one electron out of that atom's core shell, with the other electrons relaxed and the nuclei held, as in the main line of an X-ray photoelectron spectrum (XPS). It counts from the clean face's vacuum level, with the substrate's own lines held where they are on the clean face, as spectra are aligned in practice. A measured spectrum counts from the sample's Fermi level, and so lies several eV lower, so it's the distances between the lines here, the substrate's included, that compare with one. A shift is this line less the other, so that a positive one is a higher binding energy. Its initial-state part is the change in the depth of the shell's Kohn–Sham level without a hole, and its final-state part is the rest, which is negative where the hole is better screened. Satellites, multiplets and vibrations are left out.", "method": "Plane-wave PAW DFT in VASP 6.6.1, in r²SCAN, HSE06 and PBEsol, all on that one structure, with a cutoff of 450 eV, real-space projectors, Gaussian smearing of 0.05 eV, the Γ point, and the Coulomb kernel cut off across the vacuum. The PAW files are O, Zn, In_d, Ga_d, H, Al_GW and C. Each energy is the difference of two self-consistent total energies, with and without the hole (ΔSCF). The hole is spherical and has no spin, and the rest of the core is frozen. The runs have no spin. The electron leaves the slab. Our own classical correction turns the thin slab, with a hole in every cell, into a thick solid with one hole. It treats the hole as a charge in a layered dielectric (after Komsa and Pasquarello, Phys. Rev. Lett. 110, 095505, 2013), whose permittivity is the slab's own answer to a field in r²SCAN. With a hole the bands' fillings are held, with few or no empty bands, so VASP's warnings of too few bands and of their order are expected. The energy is minimised until a step gains under 3 meV, or for at most 16 steps (twice, if those still gain over 30), in PBEsol from the ground state's orbitals, and then in each other functional from the last one's. That aims at the state which grows out of the ground state, though where the hole pulls an empty level down, electrons can drift into it. Charges are Bader's, from critic2, and count the hole's own. They're only a rough guide to a shift, since a hole makes its atom's basin swell, and the border between two atoms of one element moves easily. So a species' gain of Bader electrons overstates what the hole draws from the slab, most of all where its atom is bonded to the surface. A bond here is a distance within about 0.4 Å of the sum of two covalent radii. For H that is 0.3 Å, so a line's fragment may be named without an H that bridges to the surface.", "scale": "The calculation gives only differences, so each functional is made to match one measured line of each element, which no shift depends on: Al 2p3/2 at 72.7 eV from the Fermi level in aluminium (as given by Preobrajenski et al., 2021), with HSE06 made to match r²SCAN on AlCl3 gas instead; C 1s at 290.84 eV in CH4 gas (as given by Wang and Chong, 2025); Zn 2p3/2 at 1021.8 eV from the Fermi level in zinc (as given by the X-Ray Data Booklet), with HSE06 made to match r²SCAN on ZnMe2 gas instead; In 3d5/2 at 443.9 eV from the Fermi level in indium (as given by the X-Ray Data Booklet), with HSE06 made to match r²SCAN on InMe3 gas instead; O 1s at 539.9 eV in H2O gas (as given by Ozaki et al., 2016); Ga 2p3/2 at 1116.4 eV from the Fermi level in gallium (as given by the X-Ray Data Booklet), with HSE06 made to match r²SCAN on GaMe3 gas instead. ", "known_errors": "Our lab check was on OH, water and small molecules on oxides, half of them on TiO₂. r²SCAN missed 14 measured shifts between two lines of one element in one sample by 0.30 eV on average, or 11% of their mean size (HSE06 by 0.31 eV and PBEsol by 0.29 eV), and by 1.1 at most, and had the right sign in 14 of the 14 of 0.2 eV or more. It missed 4 distances between lines of unlike elements by 0.34 eV on average, or 0.16% (HSE06 by 0.26 eV and PBEsol by 0.53 eV), and by 0.5 at most. That met our own marks. It had no case like this one, with such a species on this sort of substrate, so these values' errors may be larger. The scale of Al, Zn, In and Ga is set in a metallic crystal, and carries over to other materials less well. On such scales r²SCAN's binding energies of gases were off from measurements by -0.1 to +0.1 eV for Sn, -1.2 to -0.3 eV for Ti, -1.1 to -0.3 eV for Cr, +0.3 to +0.4 eV for Fe and +0.2 to +0.9 eV for Co (at most 0.3%), and no other element was tested. A distance between such a line and another element's has that error too, and shifts between like compounds should be surer. On the molecules by which we chose the PAW files, r²SCAN's shifts differed on average from those of all-electron PySCF, whose whole core relaxes, by 0.15 eV for Al (6%; 6 molecules; 0.09 eV in the final-state part alone), 0.05 eV for C (1%; 10 molecules; 0.03 eV in the final-state part alone), 0.14 eV for Zn (6%; 3 molecules; 0.29 eV in the final-state part alone), 0.04 eV for In (2%; 3 molecules; 0.08 eV in the final-state part alone), 0.03 eV for O (2%; 8 molecules; 0.05 eV in the final-state part alone) and 0.04 eV for Ga (2%; 4 molecules; 0.29 eV in the final-state part alone). In tests on a few insulators and semiconductors, a line moved by 0.03 eV on average and 0.16 at most with the holes twice as far apart, at the same coverage (21 holes, in PBEsol); by 0.03 eV on average and 0.10 at most with a thicker slab (9 holes, in PBEsol); by 0.01 eV on average and 0.08 at most with a finer k-mesh (15 holes, in PBEsol); by 0.03 eV on average and 0.13 at most with a cutoff of 600 eV and exact projectors (9 holes, in r²SCAN). Between our thin slabs of one compound, the distance of the substrate's own lines from each other varies by up to about 0.4 eV (0.7 in SrTiO₃). No shift of a surface species from a free molecule was checked against measurements, and such a one also has the error of the face's vacuum level. The lines are for this coverage, and include the field of the species in the other cells. In three PBEsol tests outside metals, a quarter of the coverage moved a line by 0.14 to 0.37 eV, or 14 to 27% of the species' change to the vacuum level. A line also depends on its structure: bonds 0.02 Å shorter moved one molecule's Hf 4f by 0.22 eV.", "not_calculated": "The lines of 1 further sort of atom in or beside the species.", "substrate": {"about": "Its own lines are of a hole on one atom near the clean slab's middle, which is only 5 Å under its outermost atoms, moved by their initial-state shifts to the mean of that element's atoms there.", "binding_energy_eV": {"In 3d5/2": {"r²SCAN": 450.38, "HSE06": 450.5, "PBEsol": 450.19}, "Ga 2p3/2": {"r²SCAN": 1123.01, "HSE06": 1123.15, "PBEsol": 1122.76}, "Zn 2p3/2": {"r²SCAN": 1027.16, "HSE06": 1027.3, "PBEsol": 1027.0}, "O 1s": {"r²SCAN": 536.04, "HSE06": 536.05, "PBEsol": 536.09}}, "standard_deviation_of_those_atoms'_levels_in_r²SCAN_eV": {"In": 0.25, "Ga": 0.2, "Zn": 0.23, "O": 0.27}, "electronic_permittivity_in_the_slab's_middle_in_r²SCAN": 4.2, "change_of_the_vacuum_level_from_the_clean_face's_in_r²SCAN_eV": -0.63}, "lines": [{"line": "Al 2p3/2", "atom": "Al1", "which_is": "Al in C2H6Al, bonded to 2 C, and to 2 O of the surface", "atoms_like_it_with_itself": 1, "bond_lengths_ang": {"C": [1.95, 2.09], "surface O": [1.8, 1.81]}, "height_over_the_clean_face's_outermost_heavy_atom_ang": -0.1, "binding_energy_eV": {"r²SCAN": 79.36, "HSE06": 79.35, "PBEsol": 79.17}, "shifts": [{"from": "free AlMe3's Al bonded to 3 C", "eV": {"r²SCAN": 0.02, "HSE06": 0.05, "PBEsol": -0.14}, "initial-state_part_in_r²SCAN_eV": 1.39, "final-state_part_in_r²SCAN_eV": -1.37}], "in_r²SCAN": {"bader_charge_without_and_with_the_hole_e": [2.38, 2.58], "species'_gain_of_bader_electrons_with_the_hole": 0.29, "correction_for_the_hole's_images_already_included_eV": 2.8}}, {"line": "C 1s", "atom": "C2", "which_is": "C in C2H6Al, bonded to 3 H and Al, and to Zn of the surface", "atoms_like_it_with_itself": 1, "bond_lengths_ang": {"H": [1.09, 1.1, 1.11], "Al": [2.09], "surface Zn": [2.21]}, "height_over_the_clean_face's_outermost_heavy_atom_ang": 0.4, "binding_energy_eV": {"r²SCAN": 290.05, "HSE06": 290.14, "PBEsol": 290.04}, "shifts": [{"from": "free AlMe3's C bonded to 3 H and Al", "eV": {"r²SCAN": 0.6, "HSE06": 0.66, "PBEsol": 0.5}, "initial-state_part_in_r²SCAN_eV": 2.07, "final-state_part_in_r²SCAN_eV": -1.47}], "in_r²SCAN": {"bader_charge_without_and_with_the_hole_e": [-0.77, -1.39], "species'_gain_of_bader_electrons_with_the_hole": 0.21, "correction_for_the_hole's_images_already_included_eV": 2.85}}, {"line": "C 1s", "atom": "C3", "which_is": "C in CH3, bonded to 3 H, and to In of the surface", "atoms_like_it_with_itself": 1, "bond_lengths_ang": {"H": [1.09, 1.09, 1.09], "surface In": [2.16]}, "height_over_the_clean_face's_outermost_heavy_atom_ang": 1.0, "binding_energy_eV": {"r²SCAN": 289.48, "HSE06": 289.56, "PBEsol": 289.55}, "shifts": [{"from": "free AlMe3's C bonded to 3 H and Al", "eV": {"r²SCAN": 0.03, "HSE06": 0.08, "PBEsol": 0.0}, "initial-state_part_in_r²SCAN_eV": 1.64, "final-state_part_in_r²SCAN_eV": -1.61}], "in_r²SCAN": {"bader_charge_without_and_with_the_hole_e": [-0.39, -1.21], "species'_gain_of_bader_electrons_with_the_hole": 0.44, "correction_for_the_hole's_images_already_included_eV": 2.93}}, {"line": "C 1s", "atom": "C4", "which_is": "C in C2H6Al, bonded to 3 H and Al", "atoms_like_it_with_itself": 1, "bond_lengths_ang": {"H": [1.09, 1.1, 1.1], "Al": [1.95]}, "height_over_the_clean_face's_outermost_heavy_atom_ang": 1.0, "binding_energy_eV": {"r²SCAN": 289.08, "HSE06": 289.15, "PBEsol": 289.11}, "shifts": [{"from": "free AlMe3's C bonded to 3 H and Al", "eV": {"r²SCAN": -0.38, "HSE06": -0.33, "PBEsol": -0.44}, "initial-state_part_in_r²SCAN_eV": 0.67, "final-state_part_in_r²SCAN_eV": -1.05}], "in_r²SCAN": {"bader_charge_without_and_with_the_hole_e": [-0.71, -1.37], "species'_gain_of_bader_electrons_with_the_hole": 0.11, "correction_for_the_hole's_images_already_included_eV": 2.99}}, {"line": "Zn 2p3/2", "atom": "Zn5", "which_is": "surface Zn bonded to 3 O, and to C of the species", "atoms_like_it_with_itself": 1, "bond_lengths_ang": {"O": [1.94, 1.99, 2.03], "species C": [2.21]}, "height_over_the_clean_face's_outermost_heavy_atom_ang": -1.7, "binding_energy_eV": {"r²SCAN": 1028.01, "HSE06": 1028.16, "PBEsol": 1027.81}, "shifts": [{"from": "the substrate's own line", "eV": {"r²SCAN": 0.85, "HSE06": 0.87, "PBEsol": 0.82}, "initial-state_part_in_r²SCAN_eV": 0.8, "final-state_part_in_r²SCAN_eV": 0.05}], "in_r²SCAN": {"bader_charge_without_and_with_the_hole_e": [1.25, 1.82], "correction_for_the_hole's_images_already_included_eV": 2.61}}, {"line": "In 3d5/2", "atom": "In6", "which_is": "surface In bonded to 3 O, and to C of the species", "atoms_like_it_with_itself": 1, "bond_lengths_ang": {"O": [2.01, 2.12, 2.19], "species C": [2.16]}, "height_over_the_clean_face's_outermost_heavy_atom_ang": -0.6, "binding_energy_eV": {"r²SCAN": 450.07, "HSE06": 450.13, "PBEsol": 449.99}, "shifts": [{"from": "the substrate's own line", "eV": {"r²SCAN": -0.31, "HSE06": -0.37, "PBEsol": -0.2}, "initial-state_part_in_r²SCAN_eV": -0.43, "final-state_part_in_r²SCAN_eV": 0.12}], "in_r²SCAN": {"bader_charge_without_and_with_the_hole_e": [1.63, 2.05], "correction_for_the_hole's_images_already_included_eV": 2.73}}, {"line": "O 1s", "atom": "O7", "which_is": "surface O bonded to Ga, Zn and In, and to Al of the species", "atoms_like_it_with_itself": 1, "bond_lengths_ang": {"Ga": [1.9], "Zn": [2.03], "In": [2.32], "species Al": [1.81]}, "height_over_the_clean_face's_outermost_heavy_atom_ang": -1.9, "binding_energy_eV": {"r²SCAN": 536.74, "HSE06": 536.74, "PBEsol": 536.76}, "shifts": [{"from": "the substrate's own line", "eV": {"r²SCAN": 0.7, "HSE06": 0.7, "PBEsol": 0.67}, "initial-state_part_in_r²SCAN_eV": 0.42, "final-state_part_in_r²SCAN_eV": 0.28}], "in_r²SCAN": {"bader_charge_without_and_with_the_hole_e": [-1.44, -0.88], "correction_for_the_hole's_images_already_included_eV": 2.61}}, {"line": "O 1s", "atom": "O8", "which_is": "surface O bonded to Ga and In, and to Al of the species", "atoms_like_it_with_itself": 1, "bond_lengths_ang": {"Ga": [1.85], "In": [2.19], "species Al": [1.8]}, "height_over_the_clean_face's_outermost_heavy_atom_ang": -0.2, "binding_energy_eV": {"r²SCAN": 536.74, "HSE06": 536.74, "PBEsol": 536.77}, "shifts": [{"from": "the substrate's own line", "eV": {"r²SCAN": 0.7, "HSE06": 0.7, "PBEsol": 0.68}, "initial-state_part_in_r²SCAN_eV": 0.23, "final-state_part_in_r²SCAN_eV": 0.47}], "in_r²SCAN": {"bader_charge_without_and_with_the_hole_e": [-1.42, -0.84], "correction_for_the_hole's_images_already_included_eV": 2.73}}], "agreement_of_the_functionals": {"shifts_whose_sign_they_agree_on": 6, "shifts_whose_sign_they_disagree_on": 0, "other_shifts_within_0.1_eV_of_zero_in_one_or_more": 2, "their_mean_span": "0.10 eV, or 23% of the shifts' mean size"}, "clean_face's_top_atoms'_binding_energies_in_r²SCAN_eV": ["Zn bonded to 3 O, 3.0 Å deep: 1027.48", "Zn bonded to 3 O, 1.9 Å deep: 1028.13", "O bonded to Ga and In, 0.0 Å deep: 535.19", "In bonded to 4 O, 1.1 Å deep: 450.23", "O bonded to 2 Ga and Zn, 3.1 Å deep: 536.43", "O bonded to Zn and 2 Ga, 0.9 Å deep: 537.14", "O bonded to Ga, Zn and In, 2.0 Å deep: 536.06", "O bonded to Ga, Zn and In, 2.1 Å deep: 536.50", "O bonded to 3 Ga, 2.8 Å deep: 535.98", "O bonded to 3 Ga, 1.5 Å deep: 537.15", "O bonded to 2 Ga, 0.4 Å deep: 535.70"], "structure": {"about": "In Å, with z along the outward normal. The atoms with lines are numbered, and the rest of the species and the slab's nearest atoms follow.", "cell_ang": [[10.829, 0.0, 0.0], [0.318, 10.751, 0.0], [0.0, 0.0, 24.0]], "atoms": ["Al1 0.00 0.00 0.00", "C2 0.37 -2.00 0.49", "C3 3.73 -1.37 1.10", "C4 -1.48 0.57 1.13", "Zn5 -0.53 -2.17 -1.53", "In6 3.26 0.06 -0.44", "O7 -0.45 -0.16 -1.75", "O8 1.39 1.14 -0.09", "H -1.81 1.60 0.96", "H -1.22 0.50 2.19", "H -2.36 -0.07 0.98", "H -0.38 -2.81 0.61", "H 0.43 -1.66 1.53", "H 1.33 -2.48 0.29", "H 3.74 -2.38 0.70", "H 4.72 -1.13 1.49", "H 3.01 -1.32 1.92", "Ga 1.12 2.55 -1.26", "Ga -1.61 1.25 -2.30", "O -2.39 -2.39 -2.05", "O 0.67 -3.52 -2.36", "O 4.65 1.40 -0.98", "O 2.34 -0.86 -2.11", "In 1.03 -0.04 -3.53", "O -0.75 1.12 -3.95", "O -0.83 2.65 -1.40", "Zn 2.63 -2.69 -2.30", "O 2.05 2.17 -2.77", "O 3.69 6.44 -1.57", "O -3.30 0.65 -2.27", "Ga -2.81 -4.15 -1.71", "O -2.30 -5.06 -0.21", "Ga 0.19 -3.72 -4.16", "Zn 2.04 5.68 -1.45", "Ga 5.66 1.05 -2.39", "O 0.33 -1.92 -4.65", "O 0.94 4.36 -0.80", "In -3.33 -1.10 -3.52", "O -1.60 -5.30 -2.69"]}, "run_times": ["the ground state of a slab in VASP, in PBEsol and then r²SCAN and then HSE06, with its answer to a field (106 atoms): 1,744 s on 16 vCPUs (AMD EPYC).", "a core hole of a slab in VASP, in PBEsol and then r²SCAN and then HSE06, 8 runs (106 atoms): 673 to 1,282 s each on 16 vCPUs (AMD EPYC, Intel Xeon)."]}